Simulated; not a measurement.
{"formula": "Ba2YFe3O8", "space_group": "P4/mmm", "property": "pair of antisites", "of": {"defect": "Ba and Y on each other's sites", "charge": 0}, "method": {"name": "r²SCAN+U (U = 2.5 eV on Fe) supercell, relaxed in a fixed cell", "program": "dft", "known_error": "It wasn't checked against measurement; in our tests larger cells changed it by up to 0.52 eV, and may change it by more where the two atoms aren't neighbours or leave their sites."}, "notes": ["Two nearby atoms of unlike elements, from among Ba, Fe and Y, were exchanged in an antiferromagnetic supercell of 112 atoms that repeats every 11.1 Å, and all atoms were relaxed in the fixed cell.", "Only the neutral defect was calculated, though in a crystal with a gap a charged one may cost less.", "An element's sites are numbered in the order in which the structure lists them.", "The remaining notes are on the crystal's structure and ground state.", "In our tests on oxides, the gap in r²SCAN with a U missed measured ones by 0.5 eV on average, and was about as often too wide as too narrow.", "r²SCAN+U can choose the wrong magnetic order, or give one to a crystal that really has none."], "caution": "Some of these results are doubtful; see the notes after them.", "values": {"energy_to_exchange_two_nearby_atoms_eV": 1.61}, "structure": {"cell": {"a": 3.924, "c": 11.835}, "sites": [["Ba", "2g", 0, 0, 0.3376], ["Y", "1a", 0, 0, 0], ["Fe", "1d", 0.5, 0.5, 0.5], ["Fe", "2h", 0.5, 0.5, 0.1599], ["O", "2e", 0, 0.5, 0.5], ["O", "2h", 0.5, 0.5, 0.3156], ["O", "4i", 0, 0.5, 0.1173]], "relaxed_in": "r²SCAN+U (U = 2.5 eV on Fe)", "starting_structure": "a calculated one from the Materials Project"}, "ground_state": {"method": "r²SCAN+U", "program": "dft", "energy_above_hull_meV_per_atom": 1, "magnetic_order": "antiferromagnetic"}, "notes_on_the_results": {"notes": ["The cheapest pair is Ba–Y (4.00 Å), whose exchange takes 1.61 eV.", "The mean distance to the atoms that were nearest to each site goes from 2.77 to 2.48 Å with Y on Ba's site (8 O, which end at 2.30 to 2.66 Å) and from 2.40 to 2.61 Å with Ba on Y's site (8 O). The distances that shorten by 0.4 Å or more, to under 3.6 Å, are 4 O–Y from 2.75 to 2.30 Å.", "The crystal's gap in r²SCAN+U is 1.48 eV, and the swap leaves no level deep in it, and no free electrons or holes.", "With a U, electrons can settle in several states. Those beside the swap weren't fully searched, and no start moved an electron between atoms, so a lower state may have been missed.", "A learned potential (PET-OMat) gave DFT its first guesses, and found no other low minimum by pushing the atoms around this pair, leaving aside any in which it goes back. Also relaxed: Fe2–Y (3.36 Å), 1.39 eV higher. Further pairs were relaxed only with that potential, which puts Fe1–Y (6.54 Å), Ba–Fe2 (3.48 Å) and Ba–Fe1 (3.38 Å) higher, though it can misrank them."]}, "run_times": {"this_property": ["The learned potential PET-OMat, relaxations of a supercell with an antisite pair (112 atoms, 5 defect positions): 98 s on 16 vCPUs (AMD EPYC).", "r²SCAN+U relaxation in a fixed cell, 4 runs (112 atoms, 9 k-points, spin-polarised): from 2.6 min (5 steps) to 13 min (13 steps) on 16 vCPUs (AMD EPYC), summing to 22 min.", "r²SCAN+U single point, 2 runs (112 atoms, spin-polarised): 1.7 min (9 k-points) and 2.7 min (12 k-points) on 16 vCPUs (AMD EPYC).", "r²SCAN+U single point, 2 runs (28 atoms, spin-polarised): 45 s (36 k-points) and 56 s (48 k-points) on 4 vCPUs (AMD EPYC).", "Together these used 7.7 vCPU-hours.", "Its runs, timed or not, include those on the perfect crystal."]}}